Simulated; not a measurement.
{"formula": "La2MnZrS6", "space_group": "P2_1/c", "property": "lattice thermal conductivity", "of": {"temperature_K": 300}, "method": {"name": "the phonons' Boltzmann equation with three-phonon, four-phonon and isotope scattering but none by spins, and wave-like tunnelling between branches, on forces from r²SCAN", "program": "The DFT code, phono3py 4.13 and FourPhonon 1.3, with our own scripts for the force constants", "known_error": "In our test of r²SCAN near 300 K on 44 crystals that are bonded in three dimensions, it lay typically 13% above single crystals' measured values and 50% above polycrystals', and one in ten was off by a factor of 2. None of those was a metal or a magnet, or held hydrogen."}, "notes": ["The crystal is taken as perfectly ordered, and any mixing of its elements on one kind of site, as in a solid solution, would usually lower the conductivity, and greatly if their masses differ widely.", "The conductivity is a mean over directions, for the perfect lattice as it is at 0 K, whether or not that survives to this temperature.", "The force constants were fitted to the forces in 36 randomly displaced supercells, with Born charges found by perturbation theory with PBEsol+U, on the crystal as relaxed in that, with a U of 3.9 eV on Mn.", "The strongest bonds set the cubic forces' share, which says little of a loosely held atom.", "The carriers' medians are weighted by the heat that each mode carries, and that of the free path needn't be the product of the other two. These medians follow whichever modes still carry the heat, so more scattering can raise them.", "Branches are counted from the lowest at each wavevector.", "The phonons' mesh has 315 wavevectors, and a listed mode's share of the heat is that of all its equivalent wavevectors together. The modes nearest Γ also stand for the longer waves that the mesh misses, so their shares, and those of the lowest frequencies, depend on the mesh.", "Tunnelling between branches is in the conductivity, and is left out of the shares of the heat and of the medians.", "An element's sites are numbered in the order in which the structure lists them.", "The heat capacity and the diffusivity too are the vibrations' alone.", "Wavevectors q are in the reciprocal axes of the conventional cell.", "The remaining notes are on the crystal's structure and ground state.", "r²SCAN can choose the wrong magnetic order, or give one to a crystal that really has none."], "caution": "The crystal's structure or ground state is in some doubt; see the notes after the results.", "structure": {"cell": {"a": 6.564, "b": 7.227, "c": 11.515, "beta": 123.81}, "sites": [["La", "4e", 0.2122, 0.0958, 0.7467], ["Mn", "2a", 0, 0, 0], ["Zr", "2d", 0.5, 0, 0.5], ["S", "4e", 0.1252, 0.1863, 0.4435], ["S", "4e", 0.2632, 0.6914, 0.4418], ["S", "4e", 0.3657, 0.0314, 0.2472]], "relaxed_in": "r²SCAN", "starting_structure": "a calculated one from the Alexandria database"}, "values": {"conductivity_W_per_m_K": 1.6, "conductivity_by_axis_W_per_m_K": {"a": 1.4, "b": 1.6, "c": 1.5}, "principal_conductivities_W_per_m_K": [1.4, 1.6, 1.7], "isotopically_pure_conductivity_W_per_m_K": 1.6, "conductivity_in_100_nm_grains_W_per_m_K": 1.2, "conductivity_by_axis_within_one_100_nm_grain_W_per_m_K": {"a": 1.1, "b": 1.3, "c": 1.2}, "frequency_below_which_heat_is_carried_in_100_nm_grains_cm-1": {"50%": 49, "90%": 150}, "percent_of_heat_by_the_lowest_three_branches_in_100_nm_grains": 55, "lattice_thermal_diffusivity_mm2_per_s": 0.93, "isochoric_heat_capacity_MJ_per_m3_K": 1.69, "heat_carriers": {"median_free_path_nm": 24, "median_speed_km_per_s": 2.3, "median_lifetime_ps": 7.8, "percent_of_heat_capacity_that_carries_half_the_heat": 0.56}, "frequency_below_which_heat_is_carried_cm-1": {"50%": 41, "90%": 130}, "percent_of_heat_by_frequency_cm-1": {"0 to 40": 48, "40 to 60": 21, "60 to 80": 7, "80 to 100": 4, "100 to 120": 8, "120 to 140": 4, "140 to 160": 2, "160 to 180": 1, "180 to 200": 1, "over 200": 4}, "percent_of_heat_by_branch": {"1": 19, "2": 23, "3": 23, "4": 3, "5": 2, "6": 2, "7 to 60": 27}, "modes_that_carry_the_most_heat": [{"branch": 3, "at": "q = (1/9, 0, −1/5)", "equivalent_wavevectors": 2, "frequency_cm-1": 30, "speed_km_per_s": 4.4, "lifetime_ps": 25, "percent_of_heat": 3.9}, {"branch": 3, "at": "q = (0, 1/7, 0)", "equivalent_wavevectors": 2, "frequency_cm-1": 35, "speed_km_per_s": 5.1, "lifetime_ps": 17, "percent_of_heat": 3.9}, {"branch": 2, "at": "q = (0, 1/7, 0)", "equivalent_wavevectors": 2, "frequency_cm-1": 21, "speed_km_per_s": 3.1, "lifetime_ps": 39, "percent_of_heat": 3.4}, {"branch": 3, "at": "q = (1/9, 0, 0)", "equivalent_wavevectors": 2, "frequency_cm-1": 32, "speed_km_per_s": 4.5, "lifetime_ps": 19, "percent_of_heat": 3.2}, {"branch": 2, "at": "q = (0, 0, 1/5)", "equivalent_wavevectors": 2, "frequency_cm-1": 22, "speed_km_per_s": 3.1, "lifetime_ps": 35, "percent_of_heat": 2.8}, {"branch": 3, "at": "q = (1/9, 1/7, −1/5)", "equivalent_wavevectors": 4, "frequency_cm-1": 46, "speed_km_per_s": 4.7, "lifetime_ps": 7.8, "percent_of_heat": 2.4}, {"branch": 3, "at": "q = (0, 0, 1/5)", "equivalent_wavevectors": 2, "frequency_cm-1": 34, "speed_km_per_s": 4.5, "lifetime_ps": 14, "percent_of_heat": 2.3}, {"branch": 1, "at": "q = (1/9, 1/7, −1/5)", "equivalent_wavevectors": 4, "frequency_cm-1": 23, "speed_km_per_s": 2.3, "lifetime_ps": 30, "percent_of_heat": 2.2}], "heat_capacity_weighted_anharmonic_linewidth_percent_of_frequency": 3.4, "cubic_forces_at_classical_thermal_displacements_percent_of_harmonic": 18, "four_phonon_percent_of_heat_carrying_phonons_scattering": 9, "tunnelling_percent_of_conductivity": 18}, "ground_state": {"method": "r²SCAN", "program": "dft", "energy_above_hull_meV_per_atom": 15, "magnetic_order": "antiferromagnetic"}, "notes_on_the_results": {"notes": ["The direction of the lowest principal value lies 19° from a.", "The forces are those of the antiferromagnetic state that was calculated, at 0 K. Its spins then have less symmetry than the crystal, so the fit averages the force constants over their domains, and misses the harmonic forces by 0.2%. Heat that the spins carry is left out, and so is their scattering of phonons. That scattering would lower the lattice's part, above all where the spins are disordered. In our test at 300 K, MnF₂, MnO and MnTe, and NiO and Fe₂O₃ with a U, came out at 0.7 to 1.4 times their measured conductivities, but Cr₂O₃ at 3.4 times.", "The conductivity would be 9% higher without four-phonon scattering, and unchanged in the relaxation-time approximation.", "Our own correction for the longest sound waves, which phono3py's mesh samples poorly, gives 14% of the conductivity.", "The grains' walls are taken to scatter every phonon. The conductivity in grains includes 0.29 W/(m K) of tunnelling, which was calculated again with the walls' scattering added to the modes' widths. The values by axis within one grain include tunnelling.", "Tunnelling isn't calculated again for the mean values without four-phonon scattering and with one isotope of each element, but is held at 0.29 W/(m K).", "By the fitted force constants, the lowest optical mode at Γ is 51 cm⁻¹, with 49% of its kinetic energy on La, 22% on S (11% on S2) and 20% on Zr; and the lowest mode of the waves that double the cell, at q = (1/2, 0, 0), is 36 cm⁻¹, with 63% of its kinetic energy on La, 22% on S (14% on S3) and 14% on Zr. Under 40 cm⁻¹ the fit can be off by tens of cm⁻¹, and can hide a weak instability. A mode can be low because its atoms are heavy, so these shares needn't show which atom is held most loosely.", "A separate calculation of its harmonic spectrum, by frozen waves, found no imaginary mode at its own wavevectors.", "The remaining notes are on the crystal's structure and ground state.", "Without a U, the gap in r²SCAN of a compound with moments on an open d shell can be several times too narrow."]}, "run_times": {"this_property": ["Drawing of randomly displaced supercells: 3 s on 4 vCPUs (AMD EPYC).", "r²SCAN single point, 40 runs (spin-polarised): from 52 s (200 atoms, 1 k-point) to 6.0 min (200 atoms, 2×2×2 k-mesh) on 16 vCPUs (AMD EPYC), summing to 74 min.", "PBEsol+U single point, 2 runs (40 atoms, spin-polarised): 16 s (12 k-points) and 39 s (48 k-points) on 16 vCPUs (AMD EPYC).", "PBEsol+U relaxation (40 atoms, 12 k-points, spin-polarised, 5 steps): 33 s on 16 vCPUs (AMD EPYC).", "PBEsol+U single point with band energies, 3 runs (40 atoms, 48 k-points, spin-polarised): from 66 s (bands at 17 k-points) to 2.2 min (bands at 103 k-points) on 16 vCPUs (AMD EPYC), summing to 5.0 min.", "PBEsol+U DFPT permittivity and Born charges with their ground state (40 atoms, 24 k-points, further k-points of its own for the field's response, spin-polarised): 9.8 min on 16 vCPUs (AMD EPYC).", "phono3py and FourPhonon, phonon Boltzmann transport with three-phonon scattering and randomly sampled four-phonon processes, after a fit of force constants to given forces (20 atoms, 315 three-phonon q-points): 6.7 min on 16 vCPUs (AMD EPYC).", "Together these used 26 vCPU-hours."]}}